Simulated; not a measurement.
{"formula": "LaMg2AuGe", "space_group": "I4mm", "property": "Bader charges", "method": {"name": "r²SCAN, with Bader's analysis of the density", "program": "our DFT code", "known_error": "In our tests on over 100 crystals, our DFT code's and VASP's mean charges of an element differed by 0.01 e in the median, and by about 0.3 e at most, in perchlorates, where our DFT code's match a calculation with all the electrons."}, "notes": ["A Bader charge is not an oxidation state: in a salt it's usually smaller, and in an alloy it also counts how the atoms share the space.", "Our own script averages the atoms' charges, and gives any maximum of the density on a bond between two like atoms of a non-metal or metalloid to those atoms.", "Electrons between the atoms, as in an electride, count as an atom's unless the density has a maximum there.", "The values leave out spin–orbit coupling."], "values": {"mean_charges_e": {"La": 1.55, "Mg": 1.49, "Au": -2.48, "Ge": -2.05}, "mean_basin_volumes_Å3": {"La": 24.1, "Mg": 7.2, "Au": 40.2, "Ge": 34.8}}, "structure": {"cell": {"a": 4.348, "c": 11.997}, "sites": [["La", "2a", 0, 0, 0], ["Mg", "4b", 0, 0.5, 0.237], ["Au", "2a", 0, 0, 0.3708], ["Ge", "2a", 0, 0, 0.5875]], "relaxed_in": "r²SCAN", "starting_structure": "a calculated one from the Open Quantum Materials Database"}, "ground_state": {"method": "r²SCAN", "program": "our DFT code", "energy_above_hull_meV_per_atom": 0, "magnetic_order": "none"}, "run_times": {"this_property": ["Our DFT code, r²SCAN single point with Bader charges (5 atoms, 864 k-points): 22 s on 4 vCPUs (AMD EPYC)."]}}